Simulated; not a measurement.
{"formula": "K4BaU3O12", "space_group": "Im-3m", "property": "elastic stiffness", "method": {"name": "r²SCAN, from the stresses under strains of about 1% with the atoms relaxed, at 0 K", "program": "dft", "known_error": "In our tests of r²SCAN on semiconductors and insulators without moments, the bulk modulus was typically 6% from the measured one (167 crystals), and the shear modulus 4%, mostly too high (57)."}, "notes": ["The constants are the independent ones, in Voigt's notation.", "The first three moduli are a polycrystal's, as Hill's means of Reuss's and Voigt's bounds, and they give the sound speeds and the Debye temperature. The hydrostatic bulk modulus is a single crystal's, in the limit of zero pressure. The minimum conductivity is Cahill's estimate of what vibrations alone would carry in the same solid fully disordered, at high temperature, and isn't the crystal's.", "An elastically stable crystal can still have unstable vibrations.", "The values leave out spin–orbit coupling.", "The remaining notes are on the crystal's structure and ground state.", "A real form can lie above another if it is made at high pressure or temperature. DFT can also misrank two forms, as r²SCAN puts rutile above anatase, and hcp Co above bcc.", "Where empty 5f levels set the gap, that in r²SCAN can be far narrower than a hybrid functional's, and we haven't tested it against measurement.", "With spin–orbit coupling a gap in r²SCAN is usually too narrow, so it needn't be nearer the real one than the gap without."], "caution": "Some of these results are doubtful; see the notes after them.", "structure": {"cell": {"a": 8.825}, "sites": [["K", "8c", 0.25, 0.25, 0.25], ["Ba", "2a", 0, 0, 0], ["U", "6b", 0, 0.5, 0.5], ["O", "12d", 0.25, 0, 0.5], ["O", "12e", 0.2841, 0, 0]], "relaxed_in": "r²SCAN", "starting_structure": "a calculated one from the Materials Project"}, "values": {"bulk_modulus_GPa": 99.8, "shear_modulus_GPa": 34.5, "young_modulus_GPa": 92.9, "poisson_ratio": 0.34, "elastically_stable": true, "elastic_constants_GPa": {"C11": 214, "C12": 42.5, "C44": 16.7}, "density_g_per_cm3": 5.8, "hydrostatic_bulk_modulus_GPa": 99.8, "bulk_modulus_bounds_GPa": [99.8, 99.8], "shear_modulus_bounds_GPa": [24.7, 44.4], "universal_anisotropy_index": 4.0, "bulk_over_shear_modulus": 2.89, "young_moduli_along_x_y_z_GPa": [200, 200, 200], "linear_compressibilities_along_x_y_z_per_TPa": [3.34, 3.34, 3.34], "longitudinal_sound_speed_km_per_s": 5.01, "transverse_sound_speed_km_per_s": 2.44, "mean_sound_speed_km_per_s": 2.74, "debye_temperature_K": 316, "minimum_lattice_thermal_conductivity_W_per_m_K": 0.83}, "ground_state": {"method": "r²SCAN", "program": "dft", "energy_above_hull_meV_per_atom": 35, "magnetic_order": "none"}, "notes_on_the_results": {"notes": ["The crystal is so anisotropic that its polycrystal's shear modulus, and what follows from that, is only a rough guide.", "The remaining notes are on the crystal's structure and ground state.", "Another structure of this formula, one from the Materials Project in space group R-3m, lies 27 meV per atom below the crystal."]}, "run_times": {"this_property": ["r²SCAN relaxation in a fixed cell for the elastic constants, 2 runs (20 atoms, 4×4×4 k-mesh, 5 steps): 45 to 52 s each on 16 vCPUs (AMD EPYC).", "r²SCAN relaxation in a fixed cell for the elastic constants (20 atoms, 4×4×4 k-mesh, 2 steps): 48 s on 4 vCPUs (AMD EPYC).", "Together these used 29 vCPU-minutes."]}}